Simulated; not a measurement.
{"formula": "Tl2PbThSe4", "space_group": "P2/m", "property": "refractive index and optical absorption", "method": {"name": "r²SCAN with spin–orbit coupling, by independent particles, with the shift that would give HSE06's gap without the coupling, and without excitons, local fields or phonons", "program": "dft", "known_error": "In our tests it missed 15 measured gaps of compounds of Tl, Pb or Bi by 0.4 eV on average, mostly too low, and eight refractive indices were 4% too high."}, "notes": ["Each transition is smeared by 0.1 eV, which limits how well an onset is placed.", "The remaining notes are on the crystal's structure and ground state.", "Without spin–orbit coupling, the gap in r²SCAN+rVV10 of a compound of Pb, Bi or Po can be far wider than the real one, as it is in PbTe and Bi₂Te₃.", "With spin–orbit coupling a gap in r²SCAN+rVV10 is usually too narrow, so it needn't be nearer the real one than the gap without."], "caution": "Some of these results are doubtful; see the notes after them.", "values": {"refractive_index_at_long_wavelengths": 3.11, "electronic_permittivity": 9.68, "refractive_index_at_589_nm": 3.71, "refractive_index_at_589_nm_by_polarisation": {"at 33° from a": 3.63, "along b": 3.74, "at 51° from c": 3.77}, "birefringence_at_long_wavelengths": 0.062, "birefringence_at_589_nm": 0.143, "abbe_number": null, "onset_of_direct_absorption_at_1_per_μm_eV": 1.65, "onset_above_band_gap_eV": 0.47, "onset_of_direct_absorption_at_10_per_μm_eV": 2.33, "direct_absorption_at_589_nm_per_μm": 6.3, "efficiency_of_an_ideal_solar_cell_0.5_μm_thick_by_direct_absorption_percent": 19.9}, "structure": {"cell": {"a": 7.525, "b": 4.34, "c": 7.965, "beta": 107.95}, "sites": [["Tl", "1a", 0, 0, 0], ["Tl", "1e", 0.5, 0.5, 0], ["Pb", "1f", 0, 0.5, 0.5], ["Th", "1g", 0.5, 0, 0.5], ["Se", "2m", 0.2565, 0, 0.7173], ["Se", "2n", 0.2753, 0.5, 0.2865]], "relaxed_in": "r²SCAN+rVV10", "starting_structure": "a calculated one from the Alexandria database"}, "ground_state": {"method": "r²SCAN+rVV10", "program": "dft", "energy_above_hull_meV_per_atom": 7, "magnetic_order": "none"}, "notes_on_the_results": {"notes": ["Every transition is moved up by 0.18 eV, which without the coupling would make the least direct gap 1.85 eV, as in HSE06. The coupling narrows r²SCAN's least direct gap by 0.32 eV, to 1.35 eV, which the shift makes 1.53 eV. It narrows r²SCAN's band gap by 0.38 eV, and the same change turns the 1.56 eV in HSE06 into 1.18 eV.", "Some polarisation reaches 1 per μm at 1.62 eV, and at 2.05 eV all of them do, a spread of 0.44 eV. The first polarisation lies at 53° from a and the last at 35° from a, 88° apart.", "Up to 9 eV, the mean ε₂, smoothed by 0.1 eV, has a peak of 16 at 3.9 eV.", "Light of 589 nm lies above the direct gap, so the index there is the real part of a complex one, which we haven't tested and which can change fast with the wavelength. The mean index rises by 0.3849 from 656 to 486 nm, for an Abbe number of 7.1, which doesn't count, since the crystal absorbs at or near those wavelengths.", "Sunlight (AM1.5G) offers 40.8 mA/cm² above the band gap of 1.18 eV, of which a film 500 nm thick on a mirror, with no reflection at its front, absorbs 24.8 by direct transitions. With only the radiative loss of a perfect absorber with that gap, a film's efficiency would be 19.9%. With so indirect a gap a real film also absorbs with a phonon's help, as silicon does, and could be far more efficient.", "Without the coupling, by the same functional and shift, absorption would reach 1 per μm at 2.03 eV, which is 0.47 eV above its band gap of 1.56 eV; the spread between polarisations would be 0.50 eV; at 589 nm the absorption would be 1.5 per μm and the index 3.52; a film's efficiency would be 17.1%."]}, "run_times": {"this_property": ["r²SCAN single point, 2 runs (8 atoms): 13 s (36 k-points) and 31 s (168 k-points) on 4 vCPUs (Intel Xeon).", "r²SCAN single point with band energies, 3 runs (8 atoms, 36 k-points): from 13 s (bands at 20 k-points) to 28 s (bands at 109 k-points) on 4 vCPUs (Intel Xeon), summing to 62 s.", "HSE06 single point with band energies (8 atoms, 54 k-points, bands at 6 k-points): 17 s on 16 vCPUs (AMD EPYC).", "r²SCAN+SOC single point with band energies (8 atoms, 36 k-points, with a search for the band edges over many further k-points): 13 s on 16 vCPUs (Intel Xeon).", "r²SCAN+SOC single point with independent-particle optics (8 atoms, 180 k-points, 1,440-point k-mesh for the optics, 228 bands): 5.5 min on 16 vCPUs (AMD EPYC).", "r²SCAN single point with independent-particle optics (8 atoms, 180 k-points, 1,440-point k-mesh for the optics, 114 bands): 88 s on 16 vCPUs (Intel Xeon).", "r²SCAN single point with independent-particle optics (8 atoms, 72 k-points, 36-point k-mesh for the optics, 114 bands, k·p interpolation between the k-points): 2.6 min on 4 vCPUs (Intel Xeon).", "Together these used 2.3 vCPU-hours."]}}